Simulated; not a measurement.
{"formula": "Co4Pt5", "space_group": "I4/mmm", "property": "dilute substitutional solute", "of": {"solute": "Mn"}, "method": {"name": "r²SCAN supercell, relaxed in a fixed cell and corrected for its strain", "program": "dft", "known_error": "In pure non-magnetic metals, plain r²SCAN missed 22 measured heats of solution by 0.13 eV on average and up to 0.5, 32 changes of volume by 0.6 Å³ and up to 3.8, with transition metals' the worst, and 18 bindings with a vacancy by 0.07 eV and up to 0.2, and all three heats at saturation were 0.3 to 0.7 eV too high; no compound was checked; no magnet was checked in this functional."}, "notes": ["One atom of Mn took the place of one of Co or Pt in a ferromagnetic supercell of 72 atoms that repeats every 11.0 Å, and the atoms were relaxed in the fixed cell. Each of three unlike sites was calculated.", "An element's sites are numbered in the order in which the structure lists them.", "The values leave out spin–orbit coupling.", "The remaining notes are on the crystal's structure and ground state.", "r²SCAN puts the magnetic metals Cr, Fe and Co too low in energy beside many of their compounds, so one that has been made can seem unstable, most of all where that element is among its competing phases.", "r²SCAN can give a metal moments that are too large, or that the real one lacks, and can choose the wrong order."], "values": {"replaces": "Co", "heat_of_solution_from_its_element_eV": -1.08, "chemical_potential_of_the_replaced_atom_for_that_heat_from_its_element_eV": -0.1, "heat_of_solution_at_saturation_eV": 0.43, "change_of_volume_Å3_per_solute_atom": 4.5, "solute_moment_μB": -3.9}, "structure": {"cell": {"a": 8.137, "c": 3.7}, "sites": [["Co", "8h", 0.3247, 0.3247, 0], ["Pt", "2a", 0, 0, 0], ["Pt", "8i", 0.3235, 0, 0]], "relaxed_in": "r²SCAN", "starting_structure": "a calculated one from the Alexandria database"}, "ground_state": {"method": "r²SCAN", "program": "dft", "energy_above_hull_meV_per_atom": 38, "magnetic_order": "ferromagnetic"}, "notes_on_the_results": {"notes": ["Its heat of solution on Co is −1.08 eV, counted from antiferromagnetic δ-Mn (space group Im-3m, lower in r²SCAN than its usual form), so dissolving it gives off heat. By these energies the host lies above a mixture of other phases, and so can't grow in equilibrium. The conditions that those would set stand in for its growth, with a chemical potential, counted from the element at 0 K, of −0.10 eV for Co. The heat would be −0.95 eV on Pt1 and −0.69 eV on Pt2. At saturation the heat on Co is 0.43 eV, with chemical potentials, counted from the elements at 0 K, of −1.51 eV for Mn and −0.10 eV for Co, in equilibrium with solid Co₃Pt from the Materials Project, solid Co₂Pt₃ from Alexandria and solid MnPt₃ from the Materials Project. That heat depends on how stable solid Co₂Pt₃ really is, for which only a predicted structure was used. The higher the heat at saturation, the less dissolves. The host lies 38 meV per atom above its competing phases of other formulas, and is taken as level with them for the chemical potentials, which is a convention: setting them by the host and some of those phases could move a heat by many times that much.", "With the Mn on Co, relaxing moves the nearest atoms: 4 Co by 0.09 Å outwards on average; 8 Pt by 0.01 Å outwards on average. The Mn ends 0.13 Å off the site, and as nearest neighbours has 8 Pt at 2.62 to 2.72 Å and 4 Co at 2.75 to 2.81 Å. By the cell's stress and the host's bulk modulus, each atom of Mn would swell the crystal by 4.5 Å³, or 33% of a mean atom's volume. The solute is set against the supercell relaxed without it, which lies 0.04 eV above the undistorted crystal. The Mn has a moment of 3.88 μB, against the host's. It changes the crystal's net moment by −6.73 μB.", "On Pt1 the Mn would change the volume by −0.2 Å³, has a moment of 3.86 μB along the host's, and has 4 Pt at 2.58 Å and 8 Co at 2.77 Å. On Pt2 it would change the volume by −1.2 Å³, has a moment of 3.85 μB along the host's, and has 6 Pt at 2.62 to 2.81 Å and 6 Co at 2.71 Å.", "No site between the atoms was calculated. Each cell was relaxed again after the Mn had been pushed 0.3 Å off its place, so that no symmetry could hold it. That lowered the cell's energy by 0.06 eV for the lone Mn on Pt1, and the results above are for that form. A lower form may still have been missed. Zero-point motion and the entropy of vibrations are left out."]}, "run_times": {"this_property": ["Choice of a supercell: 2 s on 16 vCPUs (Intel Xeon).", "r²SCAN single point, 15 runs (spin-polarised): from 42 s (72 atoms, 16 k-points) to 14 min (72 atoms, 144 k-points) on 16 vCPUs (AMD EPYC), summing to 65 min.", "r²SCAN single point, 2 runs (72 atoms, 144 k-points, spin-polarised): 9.8 to 12 min each on 32 vCPUs (AMD EPYC).", "r²SCAN relaxation in a fixed cell, 10 runs (72 atoms, 16 k-points, spin-polarised): from 64 s (5 steps) to 10 min (9 steps) on 16 vCPUs (AMD EPYC), summing to 48 min.", "Together these used 42 vCPU-hours.", "Its runs, timed or not, include those on the perfect crystal, but not any shared ones behind its elements' energies and its competing phases."]}}